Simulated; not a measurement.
{"formula": "V2MoO8", "space_group": "C2/m", "property": "point defect", "of": {"defect": "O vacancy", "site": ["O", "4i", 0.0987, 0, 0.0044]}, "method": {"name": "r²SCAN supercell at one k-point, searched from several starting structures in PBEsol, corrected for its size, and set against HSE06's band edges", "program": "VASP 6.6.1, with our DFT code for the band edges and the permittivity, and pydefect 0.10.1 for the correction", "known_error": "Seven anion vacancies' levels were 0.6 eV from measured ones on average; formation energies were 0.5 eV off for Schottky and Frenkel pairs, nearly all in halides, and a like calculation of neutral oxygen vacancies was 0.8 eV off."}, "notes": ["The remaining notes are on the crystal's structure and ground state.", "A real form can lie above another if it is made at high pressure or temperature. DFT can also misrank two forms, as r²SCAN puts rutile above anatase, and hcp Co above bcc."], "caution": "Some of these results are doubtful; see the notes after them.", "structure": {"cell": {"a": 19.188, "b": 3.71, "c": 3.857, "beta": 90.21}, "sites": [["V", "4i", 0.1896, 0, 0.0909], ["Mo", "2a", 0, 0, 0], ["O", "2b", 0, 0.5, 0], ["O", "2c", 0, 0, 0.5], ["O", "4i", 0.0987, 0, 0.0044], ["O", "4i", 0.189, 0, 0.5025], ["O", "4i", 0.2913, 0, 0.9935]], "relaxed_in": "r²SCAN", "starting_structure": "a calculated one from the Materials Project"}, "values": {"stable_charges": null, "transition_levels": null, "formation_energy_with_fermi_level_at_valence_band_top_eV": null, "formation_energy_with_fermi_level_in_mid_gap_eV": null}, "ground_state": {"method": "r²SCAN", "program": "our DFT code", "energy_above_hull_meV_per_atom": 74, "magnetic_order": "none"}, "notes_on_the_results": {"notes": ["By its imaginary polar vibration the perfect crystal would distort at 0 K, and these numbers are for the undistorted form.", "Charges from +2 to 0 were calculated, in a supercell of 99 atoms whose images lie 11.1 Å apart. There, at one mean-value k-point, away from Γ, VASP relaxed eight defect structures with PBEsol, and then, with r²SCAN, the best at each charge that the defect held. A relaxation stops, often at its first step in the second functional, once it is predicted to gain under 4 meV more in the first or 8 meV in the second, and that gain is counted. One that runs out of steps may have up to 50 meV left. The size correction (after Kumagai and Oba) uses a static permittivity taken as over 200. In our DFT code's perturbation theory with r²SCAN a polar vibration is imaginary, at 492i cm⁻¹, so the crystal has no static permittivity of its own, and that vibration is taken as real and very soft. Of three sites it is on the one that is lowest at a charge of +2, by 1.39 and 1.59 eV in PBEsol. Its other charges were started only there, and on another site its levels may differ. Of the five sites that O has, only three were calculated.", "In our DFT code's perturbation theory with r²SCAN a polar vibration at Γ is imaginary, at 492i cm⁻¹, so the crystal would distort, unless zero-point motion or heat holds it. The numbers below are for its undistorted form, and may include some of that distortion's gain. Any correction for the cell's size uses a stand-in for its permittivity. So they are printed only as calculated, and, whatever is said below, none counts as a value.", "The band edges are HSE06's, by our DFT code, 0.8 eV apart. Aligned by the mean electrostatic potential, HSE06's valence-band top lies 0.67 eV below r²SCAN's, and its conduction-band bottom 0.05 eV above r²SCAN's, whose gap is 0.11 eV with the supercell's settings. Unless it is said below, a deep level stays put while those edges move, so its depth changes by that edge's shift.", "The defect's levels aren't settled, since the perfect crystal itself gains by the distortion that the defect sets off.", "What follows is what came out all the same, and none of it is settled. Started from the distortion around one of the defect's states, the perfect supercell falls by 2.49 eV in PBEsol, and each state's energy may hold a gain of that kind. As the Fermi level rises through the gap, the defect's charge goes from +2 to +1, then 0. (+2/+1) is shallow: no deeper state of its electron was found, and a hydrogen-like model with a calculated band mass of 0.23 free-electron masses binds it by under 0.01 eV. (+1/0) is shallow: no deeper state of its electron was found, and a hydrogen-like model with a calculated band mass of 0.23 free-electron masses binds it by under 0.01 eV.", "At a charge of +2, one O atom nearby moves 2.4 Å, into the empty site (so that the vacancy is then on that atom's site), and then has 1 V at 1.70 Å and 1 Mo at 2.07 Å.", "Formation energy, not settled: −6.45 eV with the Fermi level in mid-gap (−7.27 eV at the valence-band top and −5.62 eV at the conduction-band bottom), under the conditions of growth that favour the defect most, with a chemical potential, counted from the element at 0 K, of −1.23 eV for O, in equilibrium with solid MoO₃ (structure by analogy) and solid Mo₉O₂₆ from the Materials Project. Under the conditions that favour it least, it costs 0.13 eV more. Where the energy is below zero, the defect would form until it had moved the Fermi level. These energies put the crystal 74 meV per atom above its competing phases of other formulas, so it is taken as level with them, which narrows the chemical potentials' range or fixes them.", "No run was made at a negative charge, since the search stops where PBEsol shows no level of the defect's own for more electrons, so such a state isn't ruled out.", "At a charge of +2 the vacancy has moved from the site that is named to a neighbouring one, which may be of another kind. Only the nearest neighbours are listed, so longer bonds may be left out.", "The remaining notes are on the crystal's structure and ground state.", "Another structure of this formula, one from the Materials Project in space group Cm, lies 48 meV per atom below the crystal.", "In r²SCAN, a gap as narrow as this crystal's is often half the real one, or less."]}, "run_times": {"this_property": ["Our DFT code, r²SCAN single point (11 atoms, 60 k-points): 8 s on 4 vCPUs (AMD EPYC).", "Our DFT code, HSE06 single point with band energies (11 atoms, 100 k-points, bands at 1 k-point): 51 s on 16 vCPUs (AMD EPYC).", "Our DFT code, HSE06 single point (11 atoms, 100 k-points): 34 s on 16 vCPUs (AMD EPYC).", "Our DFT code, r²SCAN single point with band energies (11 atoms, 192 k-points, bands at 4 k-points): 12 s on 4 vCPUs (AMD EPYC).", "Our DFT code, r²SCAN DFPT Γ-point phonons, permittivity and Born charges with their ground state (11 atoms, 160 k-points, 1,080-point k-mesh for the density and further k-points of its own for the field's response): 4.5 min on 16 vCPUs (AMD EPYC).", "pydefect, finite-size charge corrections, 7 runs: 2 to 3 s each on 4 vCPUs, summing to 17 s.", "Its runs, timed or not, include those on the perfect crystal, and any on an element, but not those behind its hull of competing phases."]}}